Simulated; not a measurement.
{"formula": "ErP5O14", "space_group": "C2/c", "property": "electric field gradients and quadrupole couplings", "method": {"name": "r²SCAN", "program": "our DFT code", "known_error": "In our tests on 74 crystals, 83 quadrupole couplings of various elements lay typically 10% from the measured ones, and within 25% four times in five, though small ones can be far off."}, "notes": ["The gradients are for atoms at rest. Vzz is the tensor's principal value of largest size. A coupling is the size of eQVzz/h, for the isotope's tabulated quadrupole moment Q (Stone, IAEA, INDC(NDS)-0833, 2021). A site's number counts its element's sites in the structure's order.", "Any hyperfine field from the 4f moments of Er is left out.", "The remaining notes are on the crystal's structure and ground state.", "Er is calculated as trivalent, with its 4f electrons held in the core, so their moment and levels are left out. Its PAW file is pslibrary's, regenerated with an added f projector that was set by agreement with VASP.", "The gap in r²SCAN is usually too narrow, but the 4f levels that are left out, above all Pr's and Tb's, can really lie inside a wide gap, and make the real one narrower still."], "structure": {"cell": {"a": 12.867, "b": 12.748, "c": 12.387, "beta": 91.37}, "sites": [["Er", "4e", 0, 0.0194, 0.25], ["Er", "4e", 0, 0.4684, 0.25], ["P", "8f", 0.0242, 0.35, 0.5337], ["P", "8f", 0.1453, 0.0339, 0.9993], ["P", "8f", 0.1492, 0.1686, 0.6031], ["P", "8f", 0.1757, 0.2478, 0.2604], ["P", "8f", 0.1827, 0.3642, 0.8907], ["O", "8f", 0.0246, 0.4, 0.4269], ["O", "8f", 0.06, 0.4043, 0.6338], ["O", "8f", 0.0771, 0.0653, 0.0883], ["O", "8f", 0.0861, 0.2407, 0.5225], ["O", "8f", 0.09, 0.1283, 0.6934], ["O", "8f", 0.0916, 0.3025, 0.9437], ["O", "8f", 0.111, 0.0385, 0.8856], ["O", "8f", 0.114, 0.154, 0.2852], ["O", "8f", 0.1264, 0.3486, 0.2314], ["O", "8f", 0.1528, 0.4528, 0.8216], ["O", "8f", 0.1933, 0.0826, 0.5259], ["O", "8f", 0.2434, 0.274, 0.8352], ["O", "8f", 0.2455, 0.2372, 0.636], ["O", "8f", 0.2495, 0.3972, 0.9929]], "relaxed_in": "r²SCAN", "starting_structure": "a calculated one from the Materials Project"}, "values": {"sites": {"Er1": {"Vzz_1e21_V_per_m2": null}, "Er2": {"Vzz_1e21_V_per_m2": null}, "P1": {"Vzz_1e21_V_per_m2": -9.27, "asymmetry": 0.38}, "P2": {"Vzz_1e21_V_per_m2": -9.26, "asymmetry": 0.44}, "P3": {"Vzz_1e21_V_per_m2": -4.91, "asymmetry": 0.12}, "P4": {"Vzz_1e21_V_per_m2": -9.2, "asymmetry": 0.54}, "P5": {"Vzz_1e21_V_per_m2": -4.89, "asymmetry": 0.16}, "O1": {"Vzz_1e21_V_per_m2": 9.0, "asymmetry": 0.1, "Vzz_axis": "towards a neighbouring P", "isotope": "17O", "quadrupole_coupling_size_MHz": 5.57, "highest_NQR_line_MHz": 1.67}, "O2": {"Vzz_1e21_V_per_m2": 8.5, "asymmetry": 0.17, "Vzz_axis": "towards a neighbouring P", "isotope": "17O", "quadrupole_coupling_size_MHz": 5.26, "highest_NQR_line_MHz": 1.57}, "O3": {"Vzz_1e21_V_per_m2": 8.54, "asymmetry": 0.08, "Vzz_axis": "towards a neighbouring P", "isotope": "17O", "quadrupole_coupling_size_MHz": 5.29, "highest_NQR_line_MHz": 1.58}, "O4": {"Vzz_1e21_V_per_m2": 14.0, "asymmetry": 0.3, "Vzz_axis": "at 22° to its shortest bond (to P)", "isotope": "17O", "quadrupole_coupling_size_MHz": 8.67, "highest_NQR_line_MHz": 2.56}, "O5": {"Vzz_1e21_V_per_m2": 7.89, "asymmetry": 0.11, "Vzz_axis": "towards a neighbouring P", "isotope": "17O", "quadrupole_coupling_size_MHz": 4.88, "highest_NQR_line_MHz": 1.46}, "O6": {"Vzz_1e21_V_per_m2": 13.1, "asymmetry": 0.57, "Vzz_axis": "at 25° to its shortest bond (to P)", "isotope": "17O", "quadrupole_coupling_size_MHz": 8.09, "highest_NQR_line_MHz": 2.3}, "O7": {"Vzz_1e21_V_per_m2": 8.75, "asymmetry": 0.05, "Vzz_axis": "towards a neighbouring P", "isotope": "17O", "quadrupole_coupling_size_MHz": 5.42, "highest_NQR_line_MHz": 1.62}, "O8": {"Vzz_1e21_V_per_m2": 9.08, "asymmetry": 0.11, "Vzz_axis": "towards a neighbouring P", "isotope": "17O", "quadrupole_coupling_size_MHz": 5.62, "highest_NQR_line_MHz": 1.68}, "O9": {"Vzz_1e21_V_per_m2": 8.96, "asymmetry": 0.03, "Vzz_axis": "towards a neighbouring P", "isotope": "17O", "quadrupole_coupling_size_MHz": 5.55, "highest_NQR_line_MHz": 1.66}, "O10": {"Vzz_1e21_V_per_m2": 8.03, "asymmetry": 0.32, "Vzz_axis": "towards a neighbouring P", "isotope": "17O", "quadrupole_coupling_size_MHz": 4.97, "highest_NQR_line_MHz": 1.46}, "O11": {"Vzz_1e21_V_per_m2": 13.4, "asymmetry": 0.46, "Vzz_axis": "at 25° to its shortest bond (to P)", "isotope": "17O", "quadrupole_coupling_size_MHz": 8.3, "highest_NQR_line_MHz": 2.4}, "O12": {"Vzz_1e21_V_per_m2": 14.6, "asymmetry": 0.19, "Vzz_axis": "at 19° to its shortest bond (to P)", "isotope": "17O", "quadrupole_coupling_size_MHz": 9.03, "highest_NQR_line_MHz": 2.69}, "O13": {"Vzz_1e21_V_per_m2": 14.4, "asymmetry": 0.25, "Vzz_axis": "at 21° to its shortest bond (to P)", "isotope": "17O", "quadrupole_coupling_size_MHz": 8.89, "highest_NQR_line_MHz": 2.63}, "O14": {"Vzz_1e21_V_per_m2": 13.2, "asymmetry": 0.41, "Vzz_axis": "at 24° to its shortest bond (to P)", "isotope": "17O", "quadrupole_coupling_size_MHz": 8.19, "highest_NQR_line_MHz": 2.38}}}, "ground_state": {"method": "r²SCAN", "program": "our DFT code", "energy_above_hull_meV_per_atom": 0, "magnetic_order_without_4f_moments": "none"}, "notes_on_the_results": {"notes": ["In 10²¹ V/m², Vzz comes out as +7.35 (asymmetry 0.49) at Er1 and +4.79 (asymmetry 0.48) at Er2. That isn't given as a value, since the 4f electrons are frozen as a round shell, which leaves out their own gradient.", "By Löwdin's projections, O12's p orbital along the axis of Vzz holds 1.47 electrons, and the two across it 1.81 each on average; O13's p orbital along the axis of Vzz holds 1.47 electrons, and the two across it 1.81 each on average; O4's p orbital along the axis of Vzz holds 1.47 electrons, and the two across it 1.81 each on average. These counts move charge from anions to cations, so they compare only between sites with like neighbours, and to about 0.03 electron. In our tests such counts followed large changes of a gradient, but not always those of about 10%."]}, "run_times": {"this_property": ["Our DFT code, r²SCAN single point with electric field gradients (80 atoms, 36 k-points): 82 s on 16 vCPUs (Intel Xeon).", "Our DFT code, r²SCAN single point (80 atoms, 36 k-points): 98 s on 16 vCPUs (Intel Xeon).", "Together these used 48 vCPU-minutes."]}}